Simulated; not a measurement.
{"material": "amorphous Si₈₂Al₁₈ oxynitride with 67% N", "family": "silicate glasses and oxynitrides", "design": {"base": "Si", "second": "Al", "second_percent": 18, "third": null, "third_percent": 0, "fourth": null, "fourth_percent": 0, "nitrogen": 67}, "nominal_atomic_percent": {"Al": 7.41, "N": 39.44, "O": 19.42, "Si": 33.73}, "method": "One cell of this glass, which learned potentials quenched from the melt and DFT then relaxed. One cell's values scatter about the glass's. Springs kept the hot anions from pairing. So fast a quench leaves more disorder than a real glass has, and the composition may really crystallise or unmix. VASP then calculated the cells in r²SCAN+rVV10 at one k-point, without spin. A learned potential proposes how the ions follow a strain or a field, and directions in which it slides are pinned. That can leave one cell's modulus a fifth too high. The moduli are Voigt's averages, an upper bound. Neighbours are counted within 1.32 times the cation's usual distance to its three nearest anions, and their means are over the cations. The mean bond length averages each kind of bond's median. The formation energy is from the elements' crystals and molecules, with no correction. The electrons' responses are plain r²SCAN's. The spectrum is of independent electrons on a finer mesh, with the empty bands raised by HSE06's shift. Tauc's line is fitted where α is 30,000 to 200,000 per cm, and no gap is given where it ends well below the cells' lowest transitions. The index is at 633 nm, from ε∞ in a finite field, with that spectrum's dispersion.", "check_against_measurements": {"summary": "Against measurements on dense films and bulk glasses of oxides and oxynitrides, this method's mean error, and its root-mean-square error in a change, were: density 1% low and 5% (45 cases); Young's modulus 18% low and 21% (29 cases); index 1% high and 3% (34 cases); dielectric constant κ 3% low and 37% (76 cases); Tauc gap 13% low and 23% (31 cases, and 1 with no value). Over amorphous materials of all sorts, they were 1% high and 2% for 50 bond lengths, and 1% high and 13% for 53 coordination numbers. No formation energy or thermal conductivity was compared.", "properties": {"density": {"bar": "met", "least_change_taken_as_resolved": "12%"}, "Young's modulus": {"bar": "missed, with an error in a change of 21% (23% among films), against a bar of 11% and 64% for predicting no change", "least_change_taken_as_resolved": "26%"}, "refractive index": {"bar": "missed, with an error in a change of 4.1% among films, against a bar of 3.5% and 19% for predicting no change", "least_change_taken_as_resolved": "7%"}, "dielectric constant κ": {"bar": "missed, with an error in a change of 37% (45% among films), against a bar of 15% and 90% for predicting no change", "least_change_taken_as_resolved": "45%"}, "Tauc gap": {"bar": "missed, with an error in a change of 23%, against a bar of 9% and 39% for predicting no change", "least_change_taken_as_resolved": "26%"}, "mean bond length": {"bar": "missed, with an error in a change of 2.7% among films, against a bar of 2% and 22% for predicting no change", "least_change_taken_as_resolved": "4%"}, "mean coordination number": {"bar": "missed, with an error in a change of 13% (15% among films), against a bar of 10% and 69% for predicting no change", "least_change_taken_as_resolved": "17%"}}}, "atoms_in_the_cell": {"Al": 7, "N": 39, "O": 18, "Si": 33}, "density_g_per_cm3": 2.964, "youngs_modulus_gpa": 201.056, "mean_coordination": 4.075, "mean_bond_length_angstrom": 1.746, "formation_energy_ev_per_atom": -1.618, "bulk_modulus_gpa": 132.874, "shear_modulus_gpa": 80.563, "failures": [], "structure_from_the_learned_potential": {"cubic_cell_side_angstrom": 10.319, "positions_angstrom": {"Al": [[2.52, 7.631, 3.796], [8.953, 4.086, 3.086], [10.049, 1.101, 7.367], [1.094, 9.575, 6.014], [7.662, 7.118, 3.81], [4.057, 6.502, 1.447], [6.146, 9.824, 5.407]], "N": [[6.734, 10.199, 2.013], [2.202, 9.056, 7.327], [4.647, 4.838, 8.119], [2.481, 9.006, 10.103], [4.457, 3.214, 10.191], [7.215, 4.263, 9.145], [1.858, 3.597, 4.954], [7.81, 4.734, 6.493], [0.631, 0.587, 8.932], [5.559, 2.468, 2.267], [7.411, 5.254, 3.728], [8.943, 7.641, 4.942], [4.522, 0.609, 0.555], [6.24, 8.493, 4.009], [5.778, 2.092, 8.033], [3.161, 6.205, 10.003], [7.265, 7.194, 1.96], [8.08, 4.308, 1.439], [3.334, 4.215, 2.554], [3.453, 1.607, 3.896], [0.347, 4.931, 2.635], [1.061, 1.574, 3.292], [2.119, 1.747, 0.812], [7.155, 8.932, 6.632], [3.689, 8.215, 5.098], [4.672, 6.392, 3.306], [4.714, 7.94, 7.725], [5.632, 6.212, 5.79], [3.235, 1.016, 8.602], [2.222, 7.118, 1.99], [9.796, 2.857, 10.028], [9.112, 10.065, 3.627], [1.103, 1.046, 6.012], [5.199, 3.79, 4.732], [2.443, 5.803, 4.449], [4.662, 10.319, 6.402], [7.181, 1.806, 0.015], [1.837, 3.875, 8.828], [4.793, 8.238, 1.284]], "O": [[10.102, 0.558, 1.205], [0.486, 6.794, 0.241], [1.1, 8.683, 4.422], [5.479, 5.15, 1.288], [6.48, 9.806, 9.022], [9.971, 3.042, 7.284], [6.63, 6.747, 8.369], [2.836, 9.858, 2.315], [2.55, 5.789, 7.141], [0.164, 5.288, 6.087], [8.528, 1.923, 2.783], [9.537, 5.11, 8.7], [8.328, 1.094, 7.814], [9.805, 9.435, 6.702], [9.27, 3.369, 4.676], [9.959, 7.625, 2.543], [8.818, 7.072, 7.617], [6.445, 1.076, 4.419]], "Si": [[8.704, 8.231, 6.517], [2.051, 10.0, 8.732], [0.485, 1.48, 0.043], [5.621, 3.661, 8.889], [8.128, 3.349, 0.024], [6.323, 8.502, 8.029], [1.759, 5.092, 5.905], [3.715, 8.837, 6.665], [8.075, 5.598, 8.103], [3.488, 1.793, 10.116], [7.634, 0.588, 3.26], [9.933, 0.982, 2.743], [3.701, 9.463, 0.934], [2.945, 5.103, 8.678], [6.208, 8.524, 2.157], [5.056, 2.233, 3.901], [2.04, 7.369, 0.164], [0.574, 6.471, 1.859], [6.02, 1.178, 1.131], [4.515, 1.119, 7.581], [2.484, 1.134, 2.45], [7.078, 1.059, 8.763], [0.202, 3.825, 8.784], [5.054, 7.371, 4.609], [9.368, 4.077, 6.1], [5.209, 6.307, 7.48], [7.005, 5.508, 1.959], [1.838, 1.91, 4.824], [1.781, 4.471, 3.41], [9.853, 8.526, 3.878], [6.605, 4.859, 5.239], [4.625, 3.711, 1.485], [4.062, 4.981, 3.994]]}}, "structure_relaxed_by_dft": {"cubic_cell_side_angstrom": 10.299, "positions_angstrom": {"Al": [[2.517, 7.637, 3.772], [8.934, 4.06, 3.077], [10.024, 1.095, 7.354], [1.087, 9.563, 5.998], [7.647, 7.091, 3.803], [4.062, 6.488, 1.444], [6.135, 9.803, 5.395]], "N": [[6.723, 10.183, 2.01], [2.188, 9.026, 7.307], [4.635, 4.822, 8.095], [2.482, 8.983, 10.076], [4.442, 3.209, 10.169], [7.198, 4.264, 9.131], [1.875, 3.6, 4.949], [7.796, 4.731, 6.482], [0.62, 0.576, 8.918], [5.546, 2.466, 2.266], [7.392, 5.229, 3.723], [8.934, 7.606, 4.934], [4.51, 0.607, 0.552], [6.25, 8.474, 3.997], [5.764, 2.086, 8.023], [3.165, 6.19, 9.974], [7.262, 7.172, 1.958], [8.067, 4.293, 1.436], [3.321, 4.213, 2.543], [3.442, 1.595, 3.898], [0.34, 4.916, 2.614], [1.053, 1.58, 3.29], [2.108, 1.727, 0.814], [7.134, 8.9, 6.612], [3.689, 8.2, 5.079], [4.667, 6.38, 3.302], [4.703, 7.924, 7.714], [5.617, 6.199, 5.782], [3.224, 1.011, 8.582], [2.221, 7.099, 1.974], [9.779, 2.847, 10.014], [9.088, 10.05, 3.636], [1.103, 1.05, 6.013], [5.183, 3.785, 4.722], [2.414, 5.813, 4.424], [4.657, 10.29, 6.392], [7.164, 1.811, 0.008], [1.841, 3.861, 8.796], [4.795, 8.22, 1.281]], "O": [[10.076, 0.539, 1.21], [0.481, 6.778, 0.226], [1.098, 8.682, 4.409], [5.471, 5.141, 1.289], [6.475, 9.788, 9.005], [9.955, 3.036, 7.274], [6.617, 6.734, 8.365], [2.823, 9.82, 2.317], [2.55, 5.786, 7.121], [0.159, 5.282, 6.081], [8.506, 1.932, 2.776], [9.519, 5.097, 8.694], [8.306, 1.1, 7.777], [9.779, 9.424, 6.684], [9.256, 3.354, 4.668], [9.944, 7.619, 2.532], [8.807, 7.065, 7.623], [6.431, 1.078, 4.418]], "Si": [[8.686, 8.211, 6.507], [2.041, 9.976, 8.711], [0.477, 1.466, 0.047], [5.607, 3.65, 8.873], [8.113, 3.344, 0.022], [6.31, 8.484, 8.015], [1.753, 5.096, 5.883], [3.702, 8.816, 6.649], [8.057, 5.586, 8.093], [3.474, 1.788, 10.092], [7.617, 0.591, 3.257], [9.909, 0.981, 2.742], [3.7, 9.441, 0.931], [2.943, 5.092, 8.656], [6.214, 8.508, 2.142], [5.039, 2.234, 3.896], [2.038, 7.349, 0.155], [0.568, 6.458, 1.848], [6.008, 1.181, 1.125], [4.507, 1.109, 7.567], [2.477, 1.122, 2.451], [7.066, 1.066, 8.741], [0.204, 3.812, 8.767], [5.057, 7.358, 4.598], [9.348, 4.068, 6.091], [5.191, 6.295, 7.465], [7.003, 5.49, 1.954], [1.833, 1.913, 4.824], [1.773, 4.462, 3.395], [9.831, 8.507, 3.873], [6.587, 4.843, 5.233], [4.611, 3.703, 1.481], [4.042, 4.978, 3.995]]}}, "run_times": ["melt and quench on the learned potential PET-MAD-S 1.6, 6 runs (97 to 102 atoms): 3,140 to 3,469 s each on 4 vCPUs (Intel Xeon).", "r²SCAN+rVV10 relaxation in VASP, 6 runs (97 to 102 atoms): 178 to 287 s each on 16 vCPUs (AMD EPYC, Intel Xeon).", "r²SCAN response to a field in VASP, 4 runs (97 to 102 atoms): 365 to 774 s each on 16 vCPUs (AMD EPYC, Intel Xeon).", "r²SCAN+rVV10 force constants in VASP, 4 runs (97 to 102 atoms): 355 to 738 s each on 16 vCPUs (AMD EPYC, Intel Xeon).", "r²SCAN+rVV10 elastic constants in VASP, 6 runs (97 to 102 atoms): 526 to 906 s each on 16 vCPUs (AMD EPYC, Intel Xeon).", "HSE06 levels in VASP, 4 runs (97 to 102 atoms): 110 to 133 s each on 16 vCPUs (AMD EPYC).", "r²SCAN optical spectrum in VASP, 4 runs (97 to 102 atoms): 309 to 697 s each on 16 vCPUs (AMD EPYC, Intel Xeon)."]}